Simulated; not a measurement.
{"material": "amorphous Hf₅₂Si₄₈ oxide", "family": "amorphous high-κ oxides", "design": {"base": "Hf", "second": "Si", "second_percent": 48, "third": null, "third_percent": 0, "fourth": null, "fourth_percent": 0, "nitrogen": 0}, "nominal_atomic_percent": {"Hf": 17.33, "O": 66.67, "Si": 16.0}, "method": "One cell of this glass, which learned potentials quenched from the melt and DFT then relaxed. One cell's values scatter about the glass's. Springs kept the hot anions from pairing. So fast a quench leaves more disorder than a real glass has, and the composition may really crystallise or unmix. VASP then calculated the cells in r²SCAN+rVV10 at one k-point, without spin. A cell counts as relaxed if no force is over 0.15 eV/Å. A learned potential proposes how the ions follow a strain or a field, and directions in which it slides are pinned. That can leave one cell's modulus a fifth too high. The moduli are Voigt's averages, an upper bound. Neighbours are counted within 1.32 times the cation's usual distance to its three nearest anions, and their means are over the cations. The mean bond length averages each kind of bond's median. The formation energy is from the elements' crystals and molecules, whose runs had their own cutoff and k-meshes, with no correction. The electrons' responses are plain r²SCAN's. The spectrum is of independent electrons on a finer mesh, with the empty bands raised by HSE06's shift. Tauc's line is fitted where α is 30,000 to 200,000 per cm, and no gap is given where it ends well below the cells' lowest transitions. The index is at 633 nm, from ε∞ in a finite field, with that spectrum's dispersion.", "check_against_measurements": {"summary": "Against measurements on dense films and bulk glasses of oxides and oxynitrides, this method's mean error, and its root-mean-square error in a change, were: density 1% low and 5% (45 cases); Young's modulus 18% low and 21% (29 cases); index 1% high and 3% (34 cases); dielectric constant κ 3% low and 37% (76 cases); Tauc gap 13% low and 23% (31 cases, and 1 with no value). Over amorphous materials of all sorts, they were 1% high and 2% for 50 bond lengths, and 1% high and 13% for 53 coordination numbers. No formation energy or thermal conductivity was compared.", "properties": {"density": {"bar": "met", "least_change_taken_as_resolved": "12%"}, "Young's modulus": {"bar": "missed, with an error in a change of 21% (23% among films), against a bar of 11% and 64% for predicting no change", "least_change_taken_as_resolved": "26%"}, "refractive index": {"bar": "missed, with an error in a change of 4.1% among films, against a bar of 3.5% and 19% for predicting no change", "least_change_taken_as_resolved": "7%"}, "dielectric constant κ": {"bar": "missed, with an error in a change of 37% (45% among films), against a bar of 15% and 90% for predicting no change", "least_change_taken_as_resolved": "57%"}, "Tauc gap": {"bar": "missed, with an error in a change of 23%, against a bar of 9% and 39% for predicting no change", "least_change_taken_as_resolved": "26%"}, "mean bond length": {"bar": "missed, with an error in a change of 2.7% among films, against a bar of 2% and 22% for predicting no change", "least_change_taken_as_resolved": "4%"}, "mean coordination number": {"bar": "missed, with an error in a change of 13% (15% among films), against a bar of 10% and 69% for predicting no change", "least_change_taken_as_resolved": "17%"}}}, "atoms_in_the_cell": {"Hf": 18, "O": 68, "Si": 16}, "density_g_per_cm3": 5.583, "youngs_modulus_gpa": 92.849, "mean_coordination": 5.118, "mean_bond_length_angstrom": 1.92, "formation_energy_ev_per_atom": -3.299, "static_dielectric_constant": 9.165, "refractive_index": 1.762, "tauc_gap_ev": 5.625, "bulk_modulus_gpa": 73.788, "shear_modulus_gpa": 35.98, "electronic_dielectric_constant": 3.039, "hse06_gap_between_levels_at_gamma_ev": 5.768, "failures": [], "structure_from_the_learned_potential": {"cubic_cell_side_angstrom": 11.263, "positions_angstrom": {"Hf": [[1.314, 8.167, 3.235], [4.564, 1.502, 4.642], [11.26, 4.611, 10.81], [1.306, 0.888, 4.347], [0.097, 7.576, 9.279], [8.526, 4.505, 4.362], [3.969, 0.504, 7.707], [5.35, 7.704, 11.038], [1.268, 2.01, 1.543], [8.185, 5.972, 1.164], [3.601, 6.793, 7.663], [6.209, 8.856, 7.93], [6.601, 1.6, 1.688], [4.685, 11.094, 10.706], [5.443, 4.554, 3.578], [0.562, 5.778, 6.817], [3.067, 3.597, 6.557], [4.228, 10.2, 2.386]], "O": [[6.823, 4.486, 5.161], [8.614, 2.155, 9.768], [6.39, 1.029, 10.708], [1.759, 7.365, 7.961], [8.994, 2.641, 3.942], [11.045, 1.219, 2.841], [0.751, 6.758, 11.02], [4.217, 3.54, 4.979], [10.201, 8.572, 3.635], [5.375, 9.397, 0.854], [0.188, 5.461, 8.781], [4.401, 4.962, 7.996], [1.032, 3.675, 6.923], [3.917, 2.642, 8.145], [3.465, 7.201, 0.197], [11.155, 2.904, 9.839], [0.205, 3.565, 1.228], [2.929, 8.229, 5.153], [7.294, 4.956, 2.722], [8.383, 0.882, 2.143], [11.248, 1.837, 5.419], [7.057, 8.789, 9.979], [2.254, 4.919, 0.186], [9.437, 5.128, 11.22], [5.822, 2.493, 3.28], [8.95, 6.798, 5.276], [10.476, 7.314, 7.3], [4.983, 7.641, 6.426], [3.382, 0.663, 9.587], [9.904, 2.494, 7.542], [4.559, 6.286, 4.108], [4.813, 0.646, 1.379], [10.257, 4.454, 5.792], [2.07, 11.248, 2.292], [6.358, 3.2, 9.056], [2.551, 5.586, 6.312], [9.477, 7.777, 9.748], [7.106, 3.129, 0.485], [0.461, 9.483, 9.736], [4.842, 7.703, 9.016], [2.224, 2.275, 3.328], [10.517, 0.483, 9.145], [2.723, 1.595, 5.959], [8.418, 7.94, 0.878], [6.419, 6.213, 0.292], [2.898, 2.48, 0.552], [9.556, 11.232, 4.332], [0.334, 6.783, 4.724], [1.631, 6.54, 2.193], [6.411, 9.898, 6.177], [9.382, 9.271, 6.027], [5.856, 11.189, 3.703], [3.016, 10.12, 0.336], [7.774, 7.734, 7.482], [0.524, 0.118, 0.225], [4.329, 4.404, 1.857], [1.156, 10.02, 4.808], [3.084, 8.685, 2.708], [3.454, 10.914, 4.446], [5.326, 1.146, 6.33], [5.284, 8.822, 4.028], [5.311, 10.526, 8.718], [4.457, 4.084, 10.474], [7.777, 9.389, 3.936], [2.986, 10.17, 6.956], [9.59, 5.958, 2.996], [0.706, 9.095, 1.564], [9.359, 10.125, 10.861]], "Si": [[4.474, 7.658, 4.844], [3.553, 3.939, 0.546], [10.059, 2.032, 9.082], [1.566, 10.331, 1.024], [8.562, 8.685, 10.708], [2.104, 6.495, 0.657], [7.134, 2.434, 10.276], [9.269, 9.681, 4.47], [2.641, 9.839, 5.44], [6.4, 9.917, 4.585], [4.835, 3.719, 8.979], [9.095, 7.786, 6.627], [9.471, 1.239, 3.285], [10.868, 3.034, 6.382], [10.798, 10.664, 10.298], [10.106, 6.98, 4.11]]}}, "structure_relaxed_by_dft": {"cubic_cell_side_angstrom": 11.221, "positions_angstrom": {"Hf": [[1.325, 8.083, 3.221], [4.461, 1.517, 4.537], [0.045, 4.567, 10.77], [1.271, 0.843, 4.373], [0.088, 7.531, 9.244], [8.473, 4.519, 4.374], [3.953, 0.515, 7.635], [5.346, 7.687, 10.97], [1.306, 1.961, 1.555], [8.127, 5.877, 1.125], [3.566, 6.81, 7.611], [6.172, 8.855, 7.9], [6.567, 1.607, 1.673], [4.62, 11.121, 10.649], [5.407, 4.545, 3.577], [0.564, 5.754, 6.778], [3.062, 3.58, 6.559], [4.217, 10.143, 2.364]], "O": [[6.766, 4.481, 5.172], [8.63, 2.141, 9.82], [6.301, 1.17, 10.673], [1.713, 7.359, 7.897], [8.94, 2.652, 3.932], [11.02, 1.249, 2.853], [0.761, 6.723, 10.979], [4.159, 3.546, 4.955], [10.16, 8.538, 3.609], [5.356, 9.375, 0.832], [0.209, 5.425, 8.76], [4.376, 4.999, 8.0], [1.027, 3.662, 6.901], [4.057, 2.637, 8.073], [3.466, 7.18, 0.203], [11.193, 2.843, 9.815], [0.278, 3.542, 1.25], [2.888, 8.166, 5.118], [7.241, 4.97, 2.736], [8.356, 0.888, 2.126], [11.174, 1.835, 5.415], [7.024, 8.771, 9.934], [2.275, 4.885, 0.135], [9.434, 5.074, 11.156], [5.775, 2.506, 3.243], [8.886, 6.765, 5.232], [10.408, 7.25, 7.281], [4.962, 7.639, 6.38], [3.319, 0.705, 9.509], [9.854, 2.507, 7.558], [4.542, 6.284, 4.062], [4.777, 0.647, 1.388], [10.195, 4.448, 5.791], [2.039, 11.143, 2.301], [6.463, 3.345, 9.029], [2.552, 5.562, 6.287], [9.43, 7.741, 9.709], [7.148, 3.197, 0.542], [0.474, 9.425, 9.743], [4.79, 7.72, 8.969], [2.334, 2.152, 3.356], [10.471, 0.447, 9.104], [2.672, 1.572, 5.989], [8.35, 7.863, 0.882], [6.384, 6.151, 0.218], [2.924, 2.438, 0.555], [9.537, 11.2, 4.32], [0.317, 6.746, 4.714], [1.638, 6.452, 2.191], [6.385, 9.897, 6.159], [9.348, 9.223, 6.005], [5.819, 11.176, 3.66], [2.995, 10.094, 0.309], [7.711, 7.697, 7.451], [0.499, 0.11, 0.253], [4.312, 4.401, 1.842], [1.112, 9.968, 4.845], [3.083, 8.609, 2.68], [3.411, 10.838, 4.442], [5.261, 1.128, 6.216], [5.256, 8.823, 4.004], [5.299, 10.538, 8.7], [4.484, 4.005, 10.432], [7.74, 9.373, 3.917], [3.014, 10.067, 6.951], [9.556, 5.917, 2.957], [0.697, 9.001, 1.549], [9.313, 10.074, 10.852]], "Si": [[4.452, 7.649, 4.803], [3.562, 3.905, 0.529], [10.048, 2.007, 9.081], [1.543, 10.251, 1.014], [8.515, 8.635, 10.684], [2.115, 6.454, 0.65], [7.155, 2.529, 10.271], [9.236, 9.648, 4.449], [2.61, 9.773, 5.442], [6.37, 9.925, 4.565], [4.902, 3.753, 8.926], [9.036, 7.738, 6.601], [9.435, 1.256, 3.28], [10.808, 3.031, 6.381], [10.75, 10.606, 10.277], [10.052, 6.946, 4.07]]}}, "run_times": ["melt and quench on the learned potential PET-MAD-S 1.6 (with VASP's single points, to correct its pressure), 4 runs (99 atoms): 6,140 to 6,801 s each on 4 vCPUs (AMD EPYC, Intel Xeon).", "r²SCAN+rVV10 relaxation in VASP, 6 runs (99 to 102 atoms): 337 to 802 s each on 16 vCPUs (AMD EPYC, Intel Xeon).", "r²SCAN response to a field in VASP, 4 runs (99 to 102 atoms): 1,371 to 2,263 s each on 16 vCPUs (AMD EPYC, Intel Xeon).", "r²SCAN+rVV10 force constants in VASP, 4 runs (99 to 102 atoms): 506 to 2,934 s each on 16 vCPUs (AMD EPYC, Intel Xeon).", "r²SCAN+rVV10 elastic constants in VASP, 6 runs (99 to 102 atoms): 778 to 1,465 s each on 16 vCPUs (AMD EPYC, Intel Xeon).", "HSE06 levels in VASP, 4 runs (99 to 102 atoms): 121 to 288 s each on 16 vCPUs (AMD EPYC, Intel Xeon).", "r²SCAN optical spectrum in VASP, 4 runs (99 to 102 atoms): 533 to 899 s each on 16 vCPUs (AMD EPYC, Intel Xeon).", "r²SCAN response to a field in VASP (again, by damped steps, as the Born charges had missed their sum rule) (99 atoms): 1,471 s on 16 vCPUs (Intel Xeon).", "melt and quench on the learned potential PET-MAD-S 1.6, 2 runs (102 atoms): 4,410 to 4,995 s each on 4 vCPUs (AMD EPYC, Intel Xeon)."]}